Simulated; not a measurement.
{"series": "Binding of C₃H₄N₂, to give Cu(I) with n × pyrazole, at a net charge of +1", "what_changes": "the number of ligands, n", "about": "These values are gathered from the members' own records, and the series may have further members that aren't given here. A pair of members is compared in the methods that have both. The methods disagree on it if two put it in opposite orders, each by more than any stated margin, and it's otherwise too close to tell if one is within that margin. Signs are counted likewise. A percentage is null where the mean size is within the margin. Agreement between methods doesn't show that they're right.", "quantities": [{"quantity": "log₁₀ K of binding, with 12 outer waters", "methods_and_checks": ["Single points in def2-TZVPD and SMD water, with any CCSD(T) in a local approximation (DLPNO) and near its basis limit, on B3LYP-D4's structures and vibrations of the lowest forms that a learned potential proposed, at 25 °C. Any CCSD(T) has ωB97M-V's outer waters. All methods share their arrangements, which scatter by about 6 kJ/mol a solute, so small differences between members may be chance. Against 553 binding constants that were measured, or follow from measured constants, ωB97M-V's values with 12 outer waters were 2.5 powers of ten off on average (50% of their mean size), with a mean error of +1.8. The other methods' average misses were: PBE0-D3(BJ) 3.3, r²SCAN-D4 2.9, CCSD(T) 2.5 (on 131). Between like-charged cases that differ only in the ion or the ligand, the 2741 changes were off by 67% of their measured mean size, and 92% of the 1754 of a power of ten or more had the right sign. Within one oxidation state, the 2708 changes were off by 67% of their measured mean size, and 92% of the 1736 of a power of ten or more had the right sign. The check of ωB97M-V, whose marks were 2 powers of ten, 50% and 85%, was missed."], "members": [{"member": "n = 1", "note": "[Cu(H₂O)₄]⁺ + C₃H₄N₂ ⇌ [Cu(C₃H₄N₂)(H₂O)₃]⁺ + H₂O.", "ωB97M-V": 6.8, "PBE0-D3(BJ)": 7.9, "r²SCAN-D4": 8.8, "CCSD(T)": 8.5}, {"member": "n = 2", "note": "[Cu(C₃H₄N₂)(H₂O)₃]⁺ + C₃H₄N₂ ⇌ [Cu(C₃H₄N₂)₂]⁺ + 3 H₂O.", "ωB97M-V": 1.0, "PBE0-D3(BJ)": 2.0, "r²SCAN-D4": 1.7, "CCSD(T)": 4.2}], "agreement": {"margin": 0.5, "all methods": {"on_each_member's_sign": {"agree": 2, "disagree": 0}, "on_each_pair's_order": {"agree": 1, "disagree": 0}}, "PBE0-D3(BJ) against ωB97M-V": {"on_each_member's_sign": {"agree": 2, "disagree": 0}, "on_each_pair's_order": {"agree": 1, "disagree": 0}, "mean_difference": 1.05, "mean_absolute_difference_as_percent_of_the_mean_size": 26.9, "mean_absolute_difference_in_changes_between_members_as_percent_of_their_mean_size": 1.7}, "r²SCAN-D4 against ωB97M-V": {"on_each_member's_sign": {"agree": 2, "disagree": 0}, "on_each_pair's_order": {"agree": 1, "disagree": 0}, "mean_difference": 1.35, "mean_absolute_difference_as_percent_of_the_mean_size": 34.6, "mean_absolute_difference_in_changes_between_members_as_percent_of_their_mean_size": 22.4}, "CCSD(T) against ωB97M-V": {"on_each_member's_sign": {"agree": 2, "disagree": 0}, "on_each_pair's_order": {"agree": 1, "disagree": 0}, "mean_difference": 2.45, "mean_absolute_difference_as_percent_of_the_mean_size": 62.8, "mean_absolute_difference_in_changes_between_members_as_percent_of_their_mean_size": 25.9}}}, {"quantity": "log₁₀ K of binding, with no outer waters", "methods_and_checks": ["Single points in def2-TZVPD and SMD water, with any CCSD(T) in a local approximation (DLPNO) and near its basis limit, on B3LYP-D4's structures and vibrations of the lowest forms that a learned potential proposed, at 25 °C. Each species' form was chosen by ωB97M-V, allowing for outer waters, and so needn't be its lowest without them, or in another method. Against 553 binding constants that were measured, or follow from measured constants, ωB97M-V's values with no outer waters were 9.3 powers of ten off on average (185% of their mean size), with a mean error of +9.3. The other methods' average misses were: PBE0-D3(BJ) 10.0, r²SCAN-D4 10.1, LC-ωPBE-D3(BJ) 10.4, CCSD(T) 9.1 (on 188). Between like-charged cases that differ only in the ion or the ligand, the 2741 changes were off by 121% of their measured mean size, and 93% of the 1754 of a power of ten or more had the right sign. Within one oxidation state, the 2708 changes were off by 120% of their measured mean size, and 93% of the 1736 of a power of ten or more had the right sign. The check of ωB97M-V, whose marks were 2 powers of ten, 50% and 85%, was missed."], "members": [{"member": "n = 1", "note": "[Cu(H₂O)₄]⁺ + C₃H₄N₂ ⇌ [Cu(C₃H₄N₂)(H₂O)₃]⁺ + H₂O.", "ωB97M-V": 4.6, "PBE0-D3(BJ)": 5.7, "r²SCAN-D4": 7.3, "LC-ωPBE-D3(BJ)": 6.0, "CCSD(T)": 6.3}, {"member": "n = 2", "note": "[Cu(C₃H₄N₂)(H₂O)₃]⁺ + C₃H₄N₂ ⇌ [Cu(C₃H₄N₂)₂]⁺ + 3 H₂O.", "ωB97M-V": 6.0, "PBE0-D3(BJ)": 7.4, "r²SCAN-D4": 6.2, "LC-ωPBE-D3(BJ)": 8.5, "CCSD(T)": 9.1}], "agreement": {"margin": 0.5, "all methods": {"on_each_member's_sign": {"agree": 2, "disagree": 0}, "on_each_pair's_order": {"agree": 0, "disagree": 1}}, "PBE0-D3(BJ) against ωB97M-V": {"on_each_member's_sign": {"agree": 2, "disagree": 0}, "on_each_pair's_order": {"agree": 1, "disagree": 0}, "mean_difference": 1.25, "mean_absolute_difference_as_percent_of_the_mean_size": 23.6, "mean_absolute_difference_in_changes_between_members_as_percent_of_their_mean_size": 21.4}, "r²SCAN-D4 against ωB97M-V": {"on_each_member's_sign": {"agree": 2, "disagree": 0}, "on_each_pair's_order": {"agree": 0, "disagree": 1}, "mean_difference": 1.45, "mean_absolute_difference_as_percent_of_the_mean_size": 27.4, "mean_absolute_difference_in_changes_between_members_as_percent_of_their_mean_size": 178.6}, "LC-ωPBE-D3(BJ) against ωB97M-V": {"on_each_member's_sign": {"agree": 2, "disagree": 0}, "on_each_pair's_order": {"agree": 1, "disagree": 0}, "mean_difference": 1.95, "mean_absolute_difference_as_percent_of_the_mean_size": 36.8, "mean_absolute_difference_in_changes_between_members_as_percent_of_their_mean_size": 78.6}, "CCSD(T) against ωB97M-V": {"on_each_member's_sign": {"agree": 2, "disagree": 0}, "on_each_pair's_order": {"agree": 1, "disagree": 0}, "mean_difference": 2.4, "mean_absolute_difference_as_percent_of_the_mean_size": 45.3, "mean_absolute_difference_in_changes_between_members_as_percent_of_their_mean_size": 100.0}}}, {"quantity": "the product's shortest bond from the centre to that ligand, in Å", "methods_and_checks": ["B3LYP-D4 in C-PCM water, with no outer waters. Each species' form was chosen by ωB97M-V, allowing for outer waters, and so needn't be its lowest without them, or in another method."], "members": [{"member": "n = 1", "note": "In [Cu(C₃H₄N₂)(H₂O)₃]⁺.", "B3LYP-D4": 1.929}, {"member": "n = 2", "note": "In [Cu(C₃H₄N₂)₂]⁺.", "B3LYP-D4": 1.89}]}]}